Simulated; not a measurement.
{"formula": "RhPtSb2", "space_group": "P-3m1", "property": "relaxed structure and formation energy", "method": {"name": "r²SCAN", "program": "our DFT code", "known_error": "On compounds other than oxides and halides in our tests, it missed measured formation enthalpies by 0.06 eV per atom and volumes by 1.6% on average. Its competing phases and elements may have used any of our builds. Put on one zero, their energies agreed within 0.13 meV per atom in nine of ten, but about one magnetic run in fifty ended in another state."}, "notes": ["A learned potential took the relaxation's first steps, and DFT finished it. No distortion of lower symmetry was looked for, except any that an order of spins or orbitals brings, so the crystal may be unstable against one.", "The values with spin–orbit coupling rest on a further run, with no atom moved. All the others leave it out. In our tests on six compounds, our DFT code and VASP differed by 0.01 eV per atom on average in the coupling's effect on the formation energy.", "The hull is built from a list of measured and predicted phases of these elements, in the same method. Most of those were relaxed by a learned potential and then loosely by DFT, which in a few left the potential's cell as it was.", "In our tests the cohesive energies of 22 transition metals missed by 0.4 eV per atom on average, and a compound carries its elements' errors in proportion.", "The states at the Fermi level are averaged over about 0.1 eV.", "The formation energy is relative to fcc Rh, fcc Pt and rhombohedral Sb.", "Our list of phases has no other structure of this formula, so none was compared."], "values": {"formation_energy_eV_per_atom": -0.48, "energy_above_hull_meV_per_atom": 2, "cohesive_energy_eV_per_atom": 4.53, "band_gap_eV": 0.0, "states_at_fermi_level_per_eV_per_atom": 0.45, "unenhanced_sommerfeld_coefficient_mJ_per_K2_per_mol_of_atoms": 1.05, "density_g_per_cm3": 11.28, "volume_Å3_per_atom": 19.93, "magnetic_order": "none", "formation_energy_with_spin_orbit_eV_per_atom": -0.459, "band_gap_with_spin_orbit_eV": 0.0, "states_at_fermi_level_with_spin_orbit_per_eV_per_atom": 0.45, "dimensions_of_bonding": 3, "is_polar": false, "nearest_neighbours_Å": {"Rh–Sb": 2.7, "Pt–Sb": 2.76}, "neighbours": {"Rh": "6 Sb at 2.70 Å and 2 Pt at 2.77 Å", "Pt": "6 Sb at 2.76 Å and 2 Rh at 2.77 Å", "Sb": "3 Rh at 2.70 Å and 3 Pt at 2.76 Å"}, "shortest_distances_of_other_pairs_Å": {"Sb–Sb": 3.56}, "lowest_mixture_of_other_formulas": [{"formula": "RhSb", "space_group": "Pnma", "share_of_atoms": 0.5, "formation_energy_eV_per_atom": -0.524, "structure_is_from": "the Materials Project"}, {"formula": "Pt3Sb2", "space_group": "R32", "share_of_atoms": 0.312, "formation_energy_eV_per_atom": -0.387, "structure_is_from": "our own calculations"}, {"formula": "PtSb2", "space_group": "Pa-3", "share_of_atoms": 0.188, "formation_energy_eV_per_atom": -0.53, "structure_is_from": "the Materials Project"}], "energy_above_that_mixture_meV_per_atom": 2}, "structure": {"cell": {"a": 4.073, "c": 5.548}, "sites": [["Rh", "1a", 0, 0, 0], ["Pt", "1b", 0, 0, 0.5], ["Sb", "2d", "1/3", "2/3", 0.2408]], "relaxed_in": "r²SCAN", "before_relaxation": {"source": "a guess, made by putting other elements into another crystal's structure, and relaxing or resizing it with learned potentials", "space_group": "P-3m1", "cell": {"a": 4.076, "c": 5.535}, "sites": [["Rh", "1a", 0, 0, 0], ["Pt", "1b", 0, 0, 0.5], ["Sb", "2d", "1/3", "2/3", 0.2413]]}}, "notes_on_the_results": {"notes": ["The relaxed crystal is itself among the listed phases, one built by analogy with a form of RhPtBi₂.", "No lower state came from starting with parallel or opposed spins."]}, "run_times": {"relaxation_and_ground_state": ["The learned potential PET-MAD, first guess at the structure, which DFT may not use (4 atoms): 12 s on 4 vCPUs (AMD EPYC).", "Our DFT code, r²SCAN single point, 8 runs: from 5 s (4 atoms, 525 k-points, light settings) to 10 s (8 atoms, 243 k-points, spin-polarised, light settings) on 4 vCPUs (AMD EPYC), summing to 50 s.", "Our DFT code, r²SCAN single point, 2 runs (8 atoms, 288 k-points, spin-polarised, light settings): 10 s each on 16 vCPUs (AMD EPYC).", "Our DFT code, r²SCAN relaxation (4 atoms, 486 k-points, 4 steps): 11 s on 4 vCPUs (AMD EPYC).", "Our DFT code, r²SCAN relaxation (4 atoms, 3,072 k-points, 5 steps): 14 s on 16 vCPUs (AMD EPYC).", "Our DFT code, r²SCAN single point with band energies (4 atoms, 700 k-points, bands at 325 k-points): 12 s on 4 vCPUs (AMD EPYC).", "Our DFT code, r²SCAN single point with density of states (4 atoms, 2,112 k-points): 17 s on 4 vCPUs (AMD EPYC).", "Our DFT code, r²SCAN+SOC single point with density of states (4 atoms, 2,112 k-points): 22 s on 16 vCPUs (AMD EPYC).", "Together these used 22 vCPU-minutes."]}}